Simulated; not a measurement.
{"formula": "RbAgH2Cl4", "space_group": "I222", "property": "band gap", "method": {"name": "HSE06, without phonons or spin–orbit coupling, but for the values that name the coupling", "program": "dft"}, "notes": ["Coordinates of k are in the reciprocal axes of the conventional cell."], "values": {"band_gap_eV": 4.8, "gap_type": "indirect", "valence_top_at": "zone-boundary point k = (0, 0, 1)", "conduction_bottom_at": "Γ", "least_direct_gap_eV": 5.12, "least_direct_gap_at": "Γ", "band_gap_with_spin_orbit_eV": 4.77}, "structure": {"cell": {"a": 5.975, "b": 7.482, "c": 8.161}, "sites": [["Rb", "2a", 0, 0, 0], ["Ag", "2c", 0, 0, 0.5], ["H", "4j", 0, 0.5, 0.184], ["Cl", "8k", 0.1941, 0.3611, 0.8093]], "relaxed_in": "r²SCAN+rVV10", "starting_structure": "a calculated one from the Alexandria database"}, "ground_state": {"method": "r²SCAN+rVV10", "program": "dft", "energy_above_hull_meV_per_atom": 32, "band_gap_eV": 3.69, "magnetic_order": "none"}, "notes_on_the_results": {"notes": ["The gap with spin–orbit coupling is HSE06's, less the 0.03 eV that the coupling takes from the gap in r²SCAN on this structure."], "on_the_method": {"known_error": "In our tests on ten ionic halides to which it gave 4 to 6 eV, HSE06 was 1.1 to 2.6 eV narrower than the measured band gap."}}, "run_times": {"this_property": ["HSE06 single point with band energies (8 atoms, 45 k-points, bands at 5 k-points): 18 s on 16 vCPUs (Intel Xeon).", "r²SCAN single point, 2 runs (8 atoms): 13 s (45 k-points) and 31 s (256 k-points) on 4 vCPUs (Intel Xeon).", "r²SCAN single point with band energies, 2 runs (8 atoms, 45 k-points): 7 s (bands at 8 k-points) and 12 s (bands at 75 k-points) on 4 vCPUs (Intel Xeon).", "r²SCAN+SOC single point with band energies (8 atoms, 45 k-points, with a search for the band edges over many further k-points): 20 s on 16 vCPUs (Intel Xeon).", "Together these used 14 vCPU-minutes.", "Of these, the runs added for a study of the band edges with spin–orbit coupling (methods run: r²SCAN, r²SCAN+SOC) used 9.5 vCPU-minutes.", "A calculation may also rest on runs that weren't added for it."]}}